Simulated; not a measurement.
{"formula": "V2CoRh", "space_group": "P4/mmm", "property": "orbital make-up of the electronic states", "method": {"name": "r²SCAN, with Löwdin's projections of the states", "program": "our DFT code", "known_error": "In our tests on 61 crystals, our DFT code and VASP agreed within 0.05 eV on a centre and 1 point on a share nine times in ten, but another choice of orbitals often changes a share by 10 to 60% of itself, and typically moves a centre by 0.1 eV, or by 0.3 for an early metal's d and 0.7 for a metal's p."}, "notes": ["Our DFT code projects the states on free atoms' orbitals, made orthogonal by Löwdin's method, and our own script averages over energy, so counts and shares are approximate.", "A shell's centre is the mean energy of the middle 80% of its filled states, over all its element's atoms, and its marks are the means around their 10% and 90% points. Its count includes its share of the bonds, so a formally empty shell has one too.", "Energies are from the Fermi level, and states are counted down to −12 eV, or −17 for V 3d. A shell may have gaps between its marks, so its centre is a mean and needn't be a level. Weight in a distant band can pull a mark far out, and the centre too.", "Densities of states are of both spins, and are converged to about 5%, except beside narrow peaks and in dips. Those at the Fermi level are averaged over about 0.1 eV, so beside a steep edge they take in its tail.", "The rest of the states lies in shells that aren't named, such as most elements' outer s, or in no orbital, as between the atoms. Most metals' empty p shells aren't projected on, so their neighbours' counts and shares take in part of that weight.", "The remaining notes are on the crystal's structure and ground state.", "r²SCAN puts the magnetic metals Cr, Fe and Co too low in energy beside many of their compounds, so one that has been made can seem unstable, most of all where that element is among its competing phases.", "r²SCAN can give a metal moments that are too large, or that the real one lacks, and can choose the wrong order."], "values": {"filled_shells": {"V 3d": {"electrons_per_atom": 3.9, "centre_eV": -1.96, "lower_mark_eV": -4.4, "upper_mark_eV": -0.3}, "Co 3d": {"electrons_per_atom": 7.7, "centre_eV": -2.6, "lower_mark_eV": -4.1, "upper_mark_eV": -1.0}, "Rh 4d": {"electrons_per_atom": 8.2, "centre_eV": -3.25, "lower_mark_eV": -5.0, "upper_mark_eV": -1.2}}, "states_at_the_fermi_level_per_eV_per_atom": 1.02, "mean_states_per_eV_per_atom_in_ranges_from_the_fermi_level": {"−1.5 to 0 eV": 1.08, "−0.3 to 0 eV": 1.11, "0 to 0.3 eV": 0.93, "0 to 1.5 eV": 1.15}, "shares_at_the_fermi_level_percent": {"V 3d": 69, "Co 3d": 12, "Rh 4d": 9, "the rest": 10}, "states_at_the_fermi_level_per_eV_per_atom_of_its_element": {"V 3d": 1.42, "Co 3d": 0.48, "Rh 4d": 0.38}}, "structure": {"cell": {"a": 2.704, "c": 6.916}, "sites": [["V", "2g", 0, 0, 0.2363], ["Co", "1c", 0.5, 0.5, 0], ["Rh", "1d", 0.5, 0.5, 0.5]], "relaxed_in": "r²SCAN", "starting_structure": "a calculated one from the Alexandria database"}, "ground_state": {"method": "r²SCAN", "program": "our DFT code", "energy_above_hull_meV_per_atom": 79, "magnetic_order": "antiferromagnetic"}, "notes_on_the_results": {"notes": ["Within 1.5 eV of the Fermi level the density of states, per eV and atom and averaged over about 0.1 eV, is highest (1.98) at +1.35 eV. Within 1.5 eV of the Fermi level it is lowest (0.73) at −1.10 eV."]}, "run_times": {"this_property": ["Our DFT code, r²SCAN single point with density of states (8 atoms, 405 k-points, 2,890-point k-mesh for the density of states, spin-polarised): 31 s on 16 vCPUs (Intel Xeon)."]}}